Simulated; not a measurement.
{"material": "amorphous Al₂O₃", "defect": "V in place of Al", "method": "These results are calculated by density functional theory, in the hybrid HSE06 unless a key names another functional. The film is modelled by 6 periodic cells, with no surface, which were chosen from 8 for a low energy and a wide gap. First the learned potential PET-MAD-S 1.6 quenched them from the melt at about 60 K/ps, with springs to keep hot anions from pairing. r²SCAN then aged each by keeping whichever of over 100 local disturbances lowered it, and r²SCAN+rVV10 relaxed it to zero stress. Plain r²SCAN then relaxed its atoms once more. Each site is a random Al atom of a cell. The film only relaxes about the defect, and isn't melted or annealed with it, so an impurity that was there during growth may be bonded otherwise. Our plane-wave PAW DFT code relaxed each charge at fixed volume and spin, first in r²SCAN (500 eV) from distorted starts and from the neighbouring charges' structures, and then in HSE06 (450 eV) from the best of those, at the k-point (¼, ¼, ¼), with Γ too for the band edges. Spin–orbit coupling and zero-point motion are left out. Charged cells have Kumagai and Oba's correction, and vertical levels that of Gake et al., both in our own code, with the film's dielectric constants from perturbation theory in r²SCAN, at Γ in one to three of its cells.", "known_error": "In our tests, mostly on vacancies, H and main-group guests in oxides and nitrides, a site's thermodynamic level in HSE06 moved by 0.05 eV in VASP at the same structures (root mean square), by 0.2 in a cell four times as large, and by 0.2 with 60% more starts, which moved a mean of six sites by 0.1. Most hardly moved, and a few by 1 eV or more. Those starts moved HSE06's vertical levels by 0.4 eV, and formation energies in both HSE06 and r²SCAN by 0.2, apart from two sites in Si₃N₄. Where we compared them, HSE06's gaps of such cells lay from about 1.5 eV under measured ones (SiO₂ and AlN) to about 1 over (Nb₂O₅), so whether a level near an edge is in a real film's gap isn't settled.", "check_against_measurements": "In HSE06, eleven vertical levels in amorphous oxides were 0.9 eV from measured absorption, photoemission and detrapping energies (root mean square), which misses our bar of 0.6, though an absorption also has the attraction that these leave out. The error in a change was 1.2 eV, against 2.1 for predicting none. HSE06's thermodynamic levels in two silicate glasses failed against redox potentials in melts: under 80% of pairs were in order, and changes were worse than predicting none. A melt compensates each charge and these cells don't, and the errors follow the defect's charge, by about 1 eV for each unit.", "definitions": "A level is the Fermi level at which two relaxed charges are equal in energy, whatever barrier lies between them. A vertical level keeps the atoms of its first charge, and has no attraction between electron and hole. Each method's edges are its own highest filled and lowest empty levels of the same cell with nothing added. They can be tail states, and they and the film's own traps can lie on the miscoordinated atoms that a fast quench leaves. U is the level at which a charge gains an electron less that at which it loses one. It is given only at sites where every carrier is on or beside the defect, and the spin on the V changes in both steps with no bond between anions made or broken, so its mean needn't be the difference of the mean levels. A carrier counts as spread if under about half of it lies in a sphere of 15 atoms' volume. So small a cell can't hold a shallow, hydrogen-like state. A state with no unpaired electron is spin-restricted. Each method has its own state of each charge, which is the lowest that it found, except that one with a spread carrier has to be 0.7 eV lower to count, and one with a carrier trapped elsewhere 0.5 eV. Charges that weren't tried can be lower, as the film itself can trap further carriers. A bond is any contact within 0.45 Å of the covalent radii's sum that no third atom bridges at over 80°. Formation energies have the Fermi level at the method's own valence edge, and exchange atoms with bcc V and fcc Al. They leave out what the glass itself gained, where undoing the defect shows a gain. If the V held all the change, its formal valence would be the charge plus 3. An atom's spin or share is that in its Voronoi cell.", "charges_tried": ["+2", "+1", "0", "−1"], "site": "1 of 6", "place_angstrom": [9.69, 1.61, 2.25], "bonds_of_the_Al_that_was_there_in_r2scan": "O at 1.76, O at 1.77, O at 1.80, O at 1.81, O at 2.14 Å", "the_host_cells_atoms_by_number_of_bonds_in_r2scan": {"Al": {"4": 16, "5": 25, "6": 3}, "O": {"3": 57, "4": 9}}, "structure_before_relaxing_made_from_the_r2scan_host": {"lattice_angstrom": [[10.449, 0.259, -0.019], [0.262, 10.756, 0.165], [-0.018, 0.166, 10.526]], "positions_angstrom": {"Al1": [6.58, 10.98, 6.12], "Al2": [1.52, 3.31, 2.31], "Al3": [10.37, 10.93, 10.51], "Al4": [8.77, 9.14, 6.63], "Al5": [0.96, 8.06, 4.69], "Al6": [7.98, 6.15, 5.68], "Al7": [7.41, 5.79, 0.95], "Al8": [1.61, 1.05, 4.25], "Al9": [8.69, 9.91, 3.99], "Al10": [6.87, 8.11, 9.58], "Al11": [3.22, 6.97, 6.41], "Al12": [0.59, 3.12, 9.96], "Al13": [7.49, 10.69, 8.89], "Al14": [1.97, 8.17, 0.34], "Al15": [7.81, 3.78, 6.49], "Al16": [3.84, 7.44, 8.91], "Al17": [6.01, 8.2, 6.85], "Al18": [8.77, 5.45, 8.91], "Al19": [4.64, 2.1, 4.0], "Al20": [2.36, 0.94, 8.54], "Al21": [9.95, 7.95, 9.27], "Al22": [9.3, 7.01, 3.03], "Al23": [0.28, 5.63, 0.72], "Al24": [6.92, 1.86, 1.5], "Al25": [3.53, 3.02, 10.41], "Al26": [8.29, 2.46, 8.82], "Al27": [2.07, 0.73, 1.0], "Al28": [0.48, 2.52, 6.94], "Al29": [1.43, 8.69, 7.69], "Al30": [2.34, 6.33, 3.1], "Al31": [4.79, 7.46, 1.51], "Al32": [3.37, 9.71, 3.6], "Al33": [5.03, 2.28, 7.23], "Al34": [3.55, 10.23, 6.75], "Al35": [7.92, 4.07, 3.42], "Al36": [2.69, 4.0, 5.0], "Al37": [4.94, 5.2, 5.42], "Al38": [5.03, 4.35, 2.28], "Al39": [3.0, 4.25, 7.91], "Al40": [9.11, 1.53, 5.36], "Al41": [6.05, 3.78, 9.64], "Al42": [5.94, 10.16, 3.1], "Al43": [8.3, 9.64, 1.15], "O44": [1.94, 4.58, 3.37], "O45": [7.37, 9.26, 7.85], "O46": [2.87, 2.28, 4.47], "O47": [5.61, 1.81, 5.51], "O48": [8.24, 3.07, 4.85], "O49": [7.26, 5.09, 9.97], "O50": [0.45, 1.38, 5.6], "O51": [5.01, 6.96, 5.99], "O52": [10.07, 8.86, 7.75], "O53": [2.48, 8.13, 3.67], "O54": [6.75, 4.95, 2.36], "O55": [8.8, 0.74, 9.12], "O56": [8.7, 5.3, 7.07], "O57": [3.09, 5.77, 5.11], "O58": [8.58, 5.74, 4.06], "O59": [0.42, 1.44, 0.49], "O60": [3.13, 1.2, 10.1], "O61": [4.38, 0.35, 3.52], "O62": [6.9, 3.4, 7.97], "O63": [2.2, 10.81, 2.81], "O64": [1.96, 10.34, 7.85], "O65": [0.55, 2.14, 3.14], "O66": [9.4, 3.76, 9.33], "O67": [7.03, 10.84, 1.94], "O68": [7.63, 7.79, 6.01], "O69": [8.44, 10.92, 6.26], "O70": [6.68, 4.94, 5.61], "O71": [0.93, 1.95, 8.52], "O72": [2.21, 3.86, 9.5], "O73": [0.57, 3.97, 1.0], "O74": [9.1, 6.2, 1.45], "O75": [1.55, 7.63, 6.25], "O76": [3.39, 8.48, 7.52], "O77": [3.28, 6.01, 8.01], "O78": [5.64, 2.51, 2.51], "O79": [9.16, 0.23, 1.28], "O80": [1.66, 3.81, 6.61], "O81": [7.11, 9.7, 10.31], "O82": [8.29, 7.22, 9.16], "O83": [4.59, 4.06, 4.02], "O84": [6.38, 7.2, 0.72], "O85": [4.09, 6.06, 2.31], "O86": [1.51, 6.75, 1.33], "O87": [4.86, 3.98, 0.5], "O88": [5.26, 9.76, 6.36], "O89": [4.51, 3.19, 8.81], "O90": [9.11, 2.58, 7.05], "O91": [0.46, 6.75, 3.66], "O92": [5.56, 7.6, 8.55], "O93": [9.7, 9.16, 10.57], "O94": [8.35, 2.8, 2.16], "O95": [4.81, 8.87, 2.59], "O96": [3.57, 1.15, 7.28], "O97": [8.56, 8.64, 2.68], "O98": [4.19, 3.9, 6.51], "O99": [6.98, 2.36, 10.28], "O100": [3.71, 7.99, 10.61], "O101": [1.62, 10.07, 10.91], "O102": [6.21, 0.95, 7.76], "O103": [2.65, 10.26, 5.2], "O104": [9.19, 0.72, 3.74], "O105": [2.79, 2.45, 1.48], "O106": [7.01, 10.05, 4.48], "O107": [9.82, 9.03, 5.05], "O108": [10.35, 6.18, 9.54], "O109": [1.44, 7.9, 9.27], "V110": [9.69, 1.61, 2.25]}}, "gap_in_hse06_ev": 5.67, "gap_in_r2scan_ev": 4.57, "levels": [{"charges": "+2/+1", "above_valence_edge_in_hse06_ev": 1.35, "below_conduction_edge_in_hse06_ev": 4.32, "above_valence_edge_in_r2scan_ev": 0.99}, {"charges": "+1/0", "above_valence_edge_in_hse06_ev": 3.06, "below_conduction_edge_in_hse06_ev": 2.61, "above_valence_edge_in_r2scan_ev": 2.51}, {"charges": "0/−1", "above_valence_edge_in_hse06_ev": 5.21, "below_conduction_edge_in_hse06_ev": 0.46, "above_valence_edge_in_r2scan_ev": 4.42}], "vertical_levels": [{"from_charge": "+2", "to_charge": "+1", "above_valence_edge_in_hse06_ev": 2.6, "below_conduction_edge_in_hse06_ev": 3.07}, {"from_charge": "+1", "to_charge": "+2", "above_valence_edge_in_hse06_ev": 0.11, "below_conduction_edge_in_hse06_ev": 5.56}, {"from_charge": "+1", "to_charge": "0", "above_valence_edge_in_hse06_ev": 5.0, "below_conduction_edge_in_hse06_ev": 0.68}, {"from_charge": "0", "to_charge": "+1", "above_valence_edge_in_hse06_ev": 1.58, "below_conduction_edge_in_hse06_ev": 4.09}, {"from_charge": "0", "to_charge": "−1", "above_valence_edge_in_hse06_ev": 6.44, "below_conduction_edge_in_hse06_ev": -0.77, "notes_on_hse06": ["Here it lies within the conduction band."]}, {"from_charge": "−1", "to_charge": "0", "above_valence_edge_in_hse06_ev": 3.83, "below_conduction_edge_in_hse06_ev": 1.84}], "u_by_charge_in_hse06_ev": {"+1": 1.71, "0": 2.15}, "states_in_hse06": [{"charge": "+2", "unpaired_electrons": 0, "lowest_of_the_charges_tried_at_fermi_levels": "below 1.35 eV", "formation_energy_in_r2scan_ev": -1.03, "correction_included_in_hse06_ev": 1.07, "bonds_of_the_added_V": "O at 1.64, O at 1.74, O at 1.77, O at 1.80, O at 2.04 Å", "unpaired_electrons_tried_in_either_method": [0], "starts": {"HSE06": 1, "r²SCAN": 7}, "largest_force_ev_per_angstrom": 0.027, "relaxed_positions_of_atoms_that_moved_over_0.15_angstrom": {"Al6": [8.0, 6.27, 5.79], "Al24": [6.78, 1.79, 1.4], "Al35": [7.55, 4.46, 3.88], "O58": [8.54, 5.94, 4.15], "O79": [9.27, 0.11, 1.33], "O94": [8.39, 2.6, 1.92]}}, {"charge": "+1", "unpaired_electrons": 1, "carriers": "on or beside the defect", "lowest_of_the_charges_tried_at_fermi_levels": "above 1.35 eV and below 3.06 eV", "formation_energy_in_r2scan_ev": -0.04, "correction_included_in_hse06_ev": 0.31, "bonds_of_the_added_V": "O at 1.69, O at 1.83, O at 1.84, O at 1.87, O at 2.09 Å", "atoms_with_most_spin": [{"atom": "V110", "spin": 0.96}], "unpaired_electrons_tried_in_either_method": [1], "starts": {"HSE06": 1, "r²SCAN": 8}, "largest_force_ev_per_angstrom": 0.024, "relaxed_positions_of_atoms_that_moved_over_0.15_angstrom": {"Al35": [7.6, 4.38, 3.82], "O58": [8.56, 5.9, 4.13], "O70": [6.73, 4.93, 5.44], "O94": [8.28, 2.71, 2.05]}}, {"charge": "0", "unpaired_electrons": 2, "carriers": "on or beside the defect", "lowest_of_the_charges_tried_at_fermi_levels": "above 3.06 eV and below 5.21 eV", "formation_energy_in_r2scan_ev": 2.47, "bonds_of_the_added_V": "O at 1.85, O at 1.86, O at 1.90, O at 1.95, O at 2.16 Å", "atoms_with_most_spin": [{"atom": "V110", "spin": 1.82}], "unpaired_electrons_tried_in_either_method": [0, 2], "starts": {"HSE06": 1, "r²SCAN": 10}, "largest_force_ev_per_angstrom": 0.037, "relaxed_positions_of_atoms_that_moved_over_0.15_angstrom": {"O94": [8.22, 2.88, 2.21]}}, {"charge": "−1", "unpaired_electrons": 3, "carriers": "on or beside the defect", "lowest_of_the_charges_tried_at_fermi_levels": "above 5.21 eV", "formation_energy_in_r2scan_ev": 6.89, "correction_included_in_hse06_ev": 0.15, "bonds_of_the_added_V": "O at 1.93, O at 1.99, O at 2.00, O at 2.05, O at 2.16 Å", "atoms_with_most_spin": [{"atom": "V110", "spin": 2.6}], "unpaired_electrons_tried_in_either_method": [1, 3], "starts": {"HSE06": 1, "r²SCAN": 11}, "largest_force_ev_per_angstrom": 0.006, "relaxed_positions_of_atoms_that_moved_over_0.15_angstrom": {"O54": [6.69, 5.06, 2.45], "O59": [0.47, 1.39, 0.35], "O65": [0.63, 2.36, 3.37], "O79": [9.21, 0.01, 1.3], "O94": [8.27, 3.0, 2.19]}}]}